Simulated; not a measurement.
{"formula": "LiBaSmS3", "space_group": "Pnma", "property": "band gap", "method": {"name": "HSE06, without phonons or spin–orbit coupling", "program": "our DFT code", "known_error": "In our tests on six semiconductors with 4f electrons in the core, HSE06's gap was narrower than the measured one, mostly an edge of absorption, by 0.35 eV on average and by up to 0.6."}, "notes": ["Real 4f levels can lie within the gap, and absorb light below it.", "The remaining notes are on the crystal's structure and ground state.", "Sm is calculated as trivalent, with its 4f electrons held in the core, so their moment and levels are left out. Its PAW file is pslibrary's, regenerated with an added f projector that was set by agreement with VASP.", "Sm's empty 4f level may really lie below the conduction band, and narrow the gap."], "values": {"band_gap_eV": 2.72, "gap_type": "direct", "valence_top_at": "Γ", "conduction_bottom_at": "Γ", "least_direct_gap_eV": 2.72}, "structure": {"cell": {"a": 10.543, "b": 4.142, "c": 13.535}, "sites": [["Li", "4c", 0.2388, 0.25, 0.2222], ["Ba", "4c", 0.2671, 0.25, 0.496], ["Sm", "4c", 0.0106, 0.25, 0.743], ["S", "4c", 0.052, 0.25, 0.1222], ["S", "4c", 0.2581, 0.25, 0.8184], ["S", "4c", 0.4188, 0.25, 0.1152]], "relaxed_in": "r²SCAN", "starting_structure": "a calculated one from the Open Quantum Materials Database"}, "ground_state": {"method": "r²SCAN", "program": "our DFT code", "energy_above_hull_meV_per_atom": 0, "band_gap_eV": 2.21, "magnetic_order_without_4f_moments": "none"}, "run_times": {"this_property": ["Our DFT code, HSE06 single point with band energies (24 atoms, 24 k-points, bands at 2 k-points): 3.1 min on 32 vCPUs (Intel Xeon)."]}}